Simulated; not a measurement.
{"material": "amorphous Si₁₇Te₅₆Se₂₇", "nominal_atomic_percent": {"Se": 27.0, "Si": 17.0, "Te": 56.0}, "how_its_cells_were_made": "A learned potential (a NEP) cooled 6 melts of about 100 atoms (starting temperature 1200 K) at 0.7 K/ps, under 0.3 GPa, and another, PET-MAD, annealed them. VASP, in r²SCAN+rVV10 without spin, then relaxed each glass's atoms and volume at 0 K. The melts were cooled under a load, which was chosen to bring six trial glasses near their measured densities. So fast a quench leaves more disorder than a real glass has, and the composition may really crystallise or unmix.", "cell": "Number 3 of 6. One cell's values scatter about the glass's.", "atoms_in_the_cell": {"Se": 27, "Si": 17, "Te": 56}, "structure": {"method": "A learned potential's quench, last relaxed in r²SCAN+rVV10 by our DFT code.", "cubic_cell_side_angstrom": 15.233, "positions_angstrom": {"Se": [[5.79, 11.13, 14.7], [8.13, 6.84, 11.93], [4.42, 8.4, 1.32], [10.94, 6.69, 14.66], [9.91, 9.61, 9.71], [1.14, 7.18, 10.85], [3.3, 5.88, 13.83], [4.98, 11.59, 3.14], [7.62, 7.14, 0.38], [3.05, 14.64, 3.11], [3.2, 11.92, 10.02], [1.53, 11.57, 4.78], [1.36, 7.13, 7.22], [7.3, 10.21, 4.83], [2.18, 11.51, 1.05], [3.52, 9.23, 12.94], [3.71, 13.98, 6.71], [6.63, 11.12, 8.58], [3.04, 13.42, 13.48], [0.46, 13.42, 7.92], [3.06, 0.16, 10.13], [4.36, 9.01, 6.17], [9.27, 9.85, 13.31], [2.2, 6.84, 3.82], [7.7, 7.64, 7.56], [14.77, 6.63, 14.12], [5.8, 14.68, 0.67]], "Si": [[3.14, 7.21, 11.94], [5.25, 13.3, 14.17], [8.39, 9.77, 8.03], [1.6, 13.57, 5.92], [8.43, 9.05, 11.35], [14.84, 8.09, 12.33], [2.84, 12.41, 3.08], [0.4, 6.61, 5.21], [9.02, 7.64, 13.88], [6.5, 8.27, 5.7], [4.32, 10.69, 1.17], [12.77, 4.07, 3.89], [3.89, 13.65, 11.36], [9.6, 6.37, 1.3], [3.06, 7.93, 14.78], [2.61, 13.68, 8.68], [3.23, 7.07, 5.88]], "Te": [[10.97, 11.89, 2.93], [9.56, 9.99, 1.56], [12.83, 13.34, 14.11], [15.12, 10.4, 13.33], [6.07, 2.84, 9.77], [3.76, 3.08, 1.78], [4.74, 6.85, 9.99], [9.46, 13.51, 10.69], [12.8, 3.12, 0.29], [11.86, 14.02, 9.51], [0.32, 2.24, 15.18], [0.72, 8.17, 0.53], [12.56, 0.56, 12.89], [0.14, 0.46, 12.28], [14.25, 13.98, 1.25], [6.02, 1.77, 5.41], [8.03, 13.4, 1.28], [13.38, 0.84, 5.85], [12.15, 5.19, 7.43], [8.7, 2.89, 12.79], [0.55, 3.15, 12.0], [9.56, 10.75, 6.03], [9.41, 4.03, 2.16], [12.86, 1.7, 3.07], [13.64, 11.55, 2.29], [9.41, 0.29, 13.54], [10.01, 7.85, 3.3], [14.69, 4.26, 5.59], [3.77, 4.25, 9.35], [1.17, 4.18, 1.81], [6.44, 6.24, 4.22], [12.64, 7.92, 6.93], [4.79, 5.09, 6.19], [13.66, 7.96, 4.37], [6.08, 9.87, 10.74], [6.32, 13.95, 11.97], [12.86, 2.35, 9.47], [7.5, 14.75, 5.17], [4.28, 2.64, 12.71], [10.02, 5.43, 9.23], [13.25, 5.46, 1.85], [6.44, 3.59, 14.11], [13.98, 10.01, 9.36], [0.73, 0.08, 4.3], [12.8, 7.98, 10.85], [3.28, 1.25, 15.02], [9.62, 0.37, 1.09], [7.55, 3.25, 7.3], [0.22, 3.31, 9.23], [7.98, 14.3, 7.97], [12.2, 12.31, 7.32], [11.39, 14.2, 5.41], [9.49, 1.36, 8.0], [13.84, 11.96, 11.35], [11.63, 4.16, 11.12], [10.45, 4.66, 4.78]]}}, "density": {"method": "The volume that VASP's r²SCAN+rVV10 gave after the learned potential's quench.", "known_error": "It was about 4% under the measured density in 32 chalcogenide glasses and films.", "g_per_cm3": 4.58}, "thermal_conductivity": {"method": "Calculated by the harmonic theory of Allen and Feldman, in r²SCAN+rVV10 without spin, by our plane-wave PAW DFT code. That relaxed the cell's atoms again at its volume, to 0.003 eV/Å, and found its force constants by perturbation theory, at 300 eV and Γ. They were interpolated to 4×4×4 wavevectors, with the long-ranged forces of the Born charges. A mode's diffusivity sums its couplings to the others by the heat flux, and we gave that sum's delta function a Gaussian's standard deviation of 0.32 meV, which is four spacings of the lower half of the modes. The modes have Bose–Einstein statistics, and the structure is frozen at every temperature. Anharmonicity, the long free paths of sound waves, any electrons' heat and a film's interfaces are left out.", "known_error": "It usually reads low, and it failed its check on changes. For about 35 chalcogenide glasses and films at room temperature, it gave a median of about 0.75 of the measured value, and 0.6 to 1.15 for eight in ten. Most bulk selenides read about 0.7, as did Ge₂Sb₂Te₅, the best-measured film, while one laboratory's films and two Te-rich glasses mostly read high. It followed the changes among bulk Ge–Ga–Se glasses, but among like tellurides it did worse than assuming none. Other temperatures are unchecked, and many such glasses soften or crystallise below 600 K.", "cautions": ["Some of these results are doubtful; see the notes after them."], "at_300_k_w_per_m_k": 0.115, "along_x_y_and_z_at_300_k_w_per_m_k": [0.11, 0.09, 0.144], "by_temperature_w_per_m_k": {"100 K": 0.105, "150 K": 0.11, "200 K": 0.112, "250 K": 0.114, "300 K": 0.115, "400 K": 0.116, "500 K": 0.116, "600 K": 0.117}, "notes_on_the_results": {"cautions": ["In this cell, some interpolated modes away from Γ are imaginary, and are left out."]}}, "dielectric_response": {"method": "Perturbation theory in r²SCAN+rVV10 by our DFT code, on one shifted k-point, with the ions' part from the harmonic modes at Γ. One soft mode can dominate that part in a cell.", "known_error": "These weren't checked against measurements, and defect levels in a quenched cell's gap can inflate them. In 99 chalcogenide cells the electronic constant was a median 6% above that of a method in VASP, and the static one 9%.", "electronic_dielectric_constant": 9.8, "static_dielectric_constant": 15.4, "mean_born_charges_e": {"Se": -1.33, "Si": 2.35, "Te": -0.07}}, "run_times": ["r²SCAN+rVV10 relaxation, perturbation theory with a field and Allen–Feldman sums in our DFT code (100 atoms): 3,144 s on 16 vCPUs (AMD EPYC)."]}